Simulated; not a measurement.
{"formula": "CaLa2H8", "space_group": "Immm", "property": "effective masses", "method": {"name": "r²SCAN without spin–orbit coupling or phonons, as the bare bands' conductivity masses, averaged over each edge's carriers at 300 K", "program": "The DFT code and BoltzTraP2 26.3.1", "known_error": "In our tests against HSE06 with spin–orbit coupling, r²SCAN's mean masses were 8% off for the electrons of 12 semiconductors and 13% off for the holes of nine, which were mostly too light."}, "notes": ["A carrier's mass is the harmonic mean over directions.", "The distance to the next band is the least at one k-point, among the states within 0.1 eV of the edge.", "Coordinates of k are in the reciprocal axes of the conventional cell.", "The remaining notes are on the crystal's structure and ground state.", "The gap in r²SCAN is typically 20 to 30% too narrow, by our tests."], "values": {"electron_mass_mₑ": 0.86, "electron_masses_by_direction_mₑ": {"along c": 0.65, "along a": 0.83, "along b": 1.4}, "electron_density_of_states_mass_mₑ": 1.4, "effective_density_of_conduction_states_at_300_K_per_cm3": 4.1e+19, "conduction_bottom_at": "near k = (0.38, 0, 1)", "distance_to_the_next_conduction_band_eV": 1.36, "hole_mass_mₑ": 0.48, "hole_masses_by_direction_mₑ": {"along a": 0.26, "along b": 0.78, "along c": 0.89}, "hole_density_of_states_mass_mₑ": 0.87, "effective_density_of_valence_states_at_300_K_per_cm3": 2e+19, "valence_top_at": "near k = (0, 0.25, 1)", "distance_to_the_next_valence_band_eV": 1.0}, "structure": {"cell": {"a": 4.007, "b": 5.33, "c": 11.939}, "sites": [["Ca", "2a", 0, 0, 0], ["La", "4i", 0, 0, 0.324], ["H", "4h", 0, 0.2335, 0.5], ["H", "4j", 0.5, 0, 0.1905], ["H", "8l", 0, 0.2639, 0.1486]], "relaxed_in": "r²SCAN", "starting_structure": "a calculated one from the Alexandria database"}, "ground_state": {"method": "r²SCAN", "program": "dft", "energy_above_hull_meV_per_atom": 6, "magnetic_order": "none"}, "run_times": {"this_property": ["r²SCAN single point with band energies, 3 runs (11 atoms, 72 k-points): from 5 s (bands at 1 k-point) to 8 s (bands at 77 k-points) on 4 vCPUs, summing to 19 s.", "r²SCAN single point with band energies, 4 runs (11 atoms, 72 k-points): from 4 s to 5 s (both of those: bands at 320 k-points) on 16 vCPUs (AMD EPYC), summing to 19 s.", "BoltzTraP2, band interpolation and Boltzmann transport (11 atoms, 2 bands, 638 irreducible k-points): 33 s on 4 vCPUs (AMD EPYC).", "Together these used 8.5 vCPU-minutes."]}}